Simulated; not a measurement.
{"formula": "Pt7Sb", "space_group": "Fm-3m", "property": "Mössbauer parameters", "of": {"nucleus": "121Sb"}, "method": {"name": "r²SCAN", "program": "dft", "known_error": "In our tests its isomer shifts missed 16 measured ones by 0.5 mm/s on average, and its quadrupole couplings missed 83 measured ones of various elements, three of them Sb's, by 10% in the median."}, "notes": ["The parameters are for atoms at rest.", "The isomer shift is against InSb, from the density at the nucleus by a straight line that is fitted to measured shifts. In our tests that line put InSb itself at +0.47 mm/s, and not at zero. How well it ranks similar crystals hasn't been tested.", "The values leave out spin–orbit coupling."], "values": {"sites": {"Sb": {"isomer_shift_mm_per_s": 0.01, "quadrupole_coupling_mm_per_s": 0}}}, "structure": {"cell": {"a": 7.985}, "sites": [["Pt", "4a", 0, 0, 0], ["Pt", "24d", 0, 0.25, 0.25], ["Sb", "4b", 0.5, 0.5, 0.5]], "relaxed_in": "r²SCAN", "starting_structure": "a calculated one from the Materials Project"}, "ground_state": {"method": "r²SCAN", "program": "dft", "energy_above_hull_meV_per_atom": 34, "magnetic_order": "none"}, "notes_on_the_results": {"notes": ["By Löwdin's projections, Sb's valence shell holds 1.67 s and 2.98 p electrons. These counts move charge from anions to cations, so they compare only between sites with like neighbours, and to about 0.03 electron. In a few test crystals an s electron was worth about −19 mm/s of shift, and a p electron +1."]}, "run_times": {"this_property": ["r²SCAN single point with electric field gradients, 2 runs (8 atoms): 7 s (11×11×11 k-mesh) and 11 s (15×15×15 k-mesh) on 4 vCPUs (AMD EPYC).", "r²SCAN single point (8 atoms, 9×9×9 k-mesh): 7 s on 4 vCPUs (AMD EPYC).", "Together these used 1.7 vCPU-minutes."]}}